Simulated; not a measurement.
{"title": "A matched pair for the selective deposition of Ru: Ru(tmm)(CO)₃, with phenol as the inhibitor, on Ru(0001) and on SiO₂", "precursor": "Ru(tmm)(CO)₃ [tricarbonyl(trimethylenemethane)ruthenium]", "inhibitor": "phenol", "series": ["Selective deposition: Ru(tmm)(CO)₃ [tricarbonyl(trimethylenemethane)ruthenium], after each inhibitor, on two surfaces. The first is bare Ru(0001), and the second is amorphous SiO₂ with 4.1 OH per nm²"], "method": "Plane-wave PAW DFT, on periodic slabs. Learned potentials quenched any glass and proposed the poses and paths, and r²SCAN+rVV10 refined the lowest, so it gives the structures, bond lengths and charges. The other functionals' energies are single points on those structures, with hybrids only where the slab has a gap. A lower pose or path may exist, and only a few sorts of first reaction were searched. On a layer those were up to three sorts at what is left of the surface, and one attack on the inhibitor.", "known_errors": "Such calculations failed our test of whether they predict a measured selectivity. A kinetic rule, which we fixed beforehand, turned their energies into a call of growth on one surface, on the other, or with no selectivity. It was right for 22 of 50 published cases (44%), where always saying “no selectivity” is right for 25. Of the 25 selective cases it got 6 and had 3 backwards, and it called 9 of the other 25 selective. Where all the functionals agreed it was right for 19 of 38. On 24 further cases it got 11, as does that same guess. This tests the slabs, the energies and that rule together, and says nothing of any one energy's accuracy. The simpler comparisons of rates that are given here weren't tested themselves, and neither they nor the methods' agreement should be read as a forecast of whether or where a film grows. Each surface is one small, ideal patch, which is taken to stay as it is. A rate is that of the most reactive site that was found, however scarce, so a face with few such sites can seem as reactive as one with many. Steps, grain boundaries, dirt, later reactions, the precursor's decomposition in the gas and the growth of nuclei are left out, so a ratio of first steps' rates isn't a film's selectivity. This method's transition states missed our check against measurements: r²SCAN+rVV10 put 18 of 19, mostly of small molecules on silicon and metals, lower against the gas than experiments do, and was off by 0.38 eV on average (76% of their mean size, or 3.7 decades in a rate at 250 °C), and rev-vdW-DF2 by 0.30 eV (59%). A second check judged r²SCAN+rVV10's mean errors by pass marks that we fixed beforehand. Its measurements are mostly of small molecules, and its desorptions mostly of weakly bound ones, near 200 K. The 55 free-energy barriers to desorption from metals were 22% off, mostly too high, which passes, but is no better than guessing one value for all (rev-vdW-DF2 was 30% off, mostly too low, and misses). Without Au and Ag r²SCAN+rVV10's error is 32%, which would miss. The 31 on bare oxides and graphite were 18% off, which passes (rev-vdW-DF2 was 29% off, and misses). The 20 prefactors of desorption were 1.5 decades off, mostly too high, which only just passes, but is no better than guessing one value for all. The 16 free-energy barriers to a first reaction on metals were 26% off, mostly too low, which misses (rev-vdW-DF2 was 26% off, mostly too low, and misses). The 14 free-energy barriers to a layer's decomposition on metals were 51% off, mostly too high, which misses, and is no better than guessing one value for all (rev-vdW-DF2 was 50% off, and misses). The worst was four times too high, in a perfect layer that left its fragments no free site, and 3 more layers gave no value. The 10 chances that a precursor reacts at a collision were 4.2 decades off, too high in 8, which misses, and is no better than guessing one value for all (rev-vdW-DF2 was 4.0 decades off, too high in 8, and misses). About half of those references are our estimates from the dose that saturates a face, whereas the calculation is for its best site. The 12 chances that H₂ or CH₄ reacts at a collision with a metal were 1.6 decades off, too high in 12, which passes (rev-vdW-DF2 was 1.0 decades off, too high in 10, and passes). The 43 full layers' densities were 27% off, which misses. On metals the outcome was right for 42 of 43 molecules that react on heating, and 18 of 27 that leave whole, which misses. Another 5 of its slowest cases hadn't ended. No rate was checked for a precursor of Mo, Ru or Hf, on a native oxide, or for any precursor on a layer. The SiO₂ slab isn't in its lowest form. The values here count from the slab as it was prepared, unless they say otherwise.", "definitions": "Energies are electronic ones, in eV, with no zero-point term. A binding energy, a top and a reaction energy count from the surface and the molecule apart, and are negative where they lie lower. A reaction's top is its highest saddle, or what stands in for one, and its products may lie higher still. Its barrier is that top above the whole molecule's bound state, as it's given. No barrier was searched between that state and the gas or a path's start, so the desorption barrier is taken as the binding's size. A reaction's values are those of the site where its path was followed, and its product may lie lower at another. A table of the fastest reaction's rates takes each method's own fastest at each temperature. But on a layer each reaction's way in from the gas was followed too, and gives the top where it's the harder step. A star marks what is bound to the surface, and ·H a molecule or ligand that has taken up a hydrogen.", "rates": {"about": "Rates are by transition-state theory, from each named method's energies on r²SCAN+rVV10's structures, with a value for each temperature. The spread is the range of the methods' logarithms. rev-vdW-DF2 and optB88-vdW are close kin, so their agreement shows little. Gases are ideal, with their translation, rigid rotation, symmetry number and spin. Calculated vibrations are r²SCAN+rVV10's harmonic ones, of the whole molecule and of the surface's light atoms that it engages. A small imaginary one counts as real, and any under 50 cm⁻¹ is raised to that. Estimated vibrations come from a rule of ours, which turns a gas's rigid motions into soft vibrations and is fitted to calculated ones, so their prefactors are only typical ones. On 919 calculated states, most of them outside that fit, it misses the free energy's thermal part by 12% on average (about 13-fold in a rate at 280 °C), and by far more with bulky ligands, so it's shifted to match a like calculated state where there is one. For a bulky precursor that is bonded or reacting on an insulator's layer, that shift instead comes from fits of ours to how tightly its structure is held, made on about 4,000 calculated states. With each face left out in turn, they miss those states' thermal part by 5% on average (about threefold in a rate at 250 °C). They're less sure in the most crowded states, and at a top that is no saddle. On a conductor's layer the same fits are used, and are less sure, since they were made on insulators. They're corrected there by half of their mean miss on the clean face, for that precursor or else for others. Every site is taken to cover 0.2 nm², to match the calculated one, to ignore its neighbours and to trap each molecule that strikes it while it's empty. Desorption follows from that by detailed balance. “At once” marks a constant over kT/h, about 10¹³ s⁻¹, where this theory fails and no spread is given. A reaction's rate is how fast an unreacted site is converted for good, if that were its only reaction. A product can fall back until its by-product leaves, or until a further step uses it up, which is assumed to take a second. Only the time that a site spends unreacted is counted, so a rate can exceed that step's. An H atom that splits off an arriving molecule on a metal is assumed not to return. The rate includes the wait for a molecule, so it can't exceed the collisions, and methods that all reach that limit may still differ on the barrier. Tunnelling, other conformers and a weakly bound molecule's free gliding are left out, so the spread isn't the whole error. These are single steps on an ideal face, and not rates of growth.", "celsius": [150, 250, 350], "pressures_Pa": {"precursor": 10, "inhibitor": 100}}, "surfaces": {"Ru(0001)": {"is": "bare Ru(0001)", "work_function_eV": {"r²SCAN+rVV10": 5.15}}, "SiO₂": {"is": "amorphous SiO₂ with 4.1 OH per nm²", "note": "This is one patch of 1.5 nm² of one glass, whose sites differ from each other and from other patches'. It has strained small rings, and hollows about 5 Å deep.", "its_form_here": "These are the values of another form of the surface, 0.02 eV below the prepared one in r²SCAN+rVV10, to which it relaxed once a molecule was taken off.", "slab's_band_edges_from_the_vacuum_eV": {"r²SCAN+rVV10": {"highest_filled": -7.92, "lowest_empty": -1.73}, "HSE06-D3(BJ)": {"highest_filled": -8.86, "lowest_empty": -1.55}}}}, "precursor_on_the_clean_surfaces": {"Ru(0001)": {"cell": "1.01 nm², 64 atoms before the gas, 3×3 k-points and 540 eV", "doubts": ["Some of these results are doubtful; see the notes after them."], "whole_molecule": {"held_by": "10 bonds between its C and the face's Ru, 3 bonds between its Ru and the face's Ru and 1 bond between its O and the face's Ru", "shortest_distances_Å": {"its C to the face's Ru": 2.0, "its Ru to the face's Ru": 2.66, "its O to the face's Ru": 2.19}, "its_most_stretched_bond": "Ru–C, by 61%", "bader_charge_of_the_bound_molecule_e": -1.39, "binding_energy_eV": {"r²SCAN+rVV10": -4.17, "rev-vdW-DF2": -3.54, "optB88-vdW": -3.2, "spread": "0.97 eV (23%)"}, "vibrations": "calculated", "desorption": {"log10_prefactor_per_second_at_250_C": 18.9, "log10_rate_constant_per_second": {"r²SCAN+rVV10": [-32.3, -22.5, -15.8], "rev-vdW-DF2": [-24.7, -16.3, -10.7], "optB88-vdW": [-20.7, -13.1, -8.0], "spread": [11.6, 9.4, 7.8]}}}, "fastest_reaction_by_r²SCAN+rVV10_at_250_C": {"equation": "Ru(tmm)(CO)₃ → C₇H₅O₃Ru* + H*, by C–H scission", "doubts": ["Its top is the highest structure on the lowest way through all that DFT's search calculated, and may be no true saddle.", "Some of these results are doubtful; see the notes after them."], "sort": "scission of one of its C–H bonds", "lengths_at_its_top_Å": {"C–H, parting": 1.57}, "bader_charge_of_the_gas's_atoms_at_its_end_e": -1.74, "reaction_energy_eV": {"r²SCAN+rVV10": -4.55, "rev-vdW-DF2": -3.88, "optB88-vdW": -3.49, "spread": "1.06 eV (23%)"}, "vibrations": "calculated", "log10_prefactor_per_second_at_250_C": 13.1, "notes_on_the_results": {"doubts": ["An approximate top stands in for its transition state, so its rate is rough."]}}, "other_reactions": [{"equation": "Ru(tmm)(CO)₃ → Ru(tmm)(CO)₂* + CO*", "doubts": ["Some of these results are doubtful; see the notes after them."], "r²SCAN+rVV10": {"reaction_energy_eV": -4.26}, "notes_on_the_results": {"doubts": ["At 250 °C its product mostly falls back.", "Its top has no imaginary vibration among the atoms that were moved, so it's very flat, or needs more of the face to move.", "Its reaction energy is that of a lower form of the product, to which no way was calculated."]}}], "notes_on_the_results": {"doubts": ["The bound molecule has a bond far longer than in the gas (Ru–C, by 61%), so it's only loosely called whole. Its binding, and the barriers that count from it, are those of a molecule that has already opened or partly come apart."]}}, "SiO₂": {"whole_molecule": {"held_by": "1 hydrogen bond between its O and the face's H", "shortest_distances_Å": {"its O to the face's H": 2.04}, "bader_charge_of_the_bound_molecule_e": 0.04, "binding_energy_eV": {"r²SCAN+rVV10": -0.86, "rev-vdW-DF2": -0.73, "optB88-vdW": -1.06, "HSE06-D3(BJ)": -0.93, "ωB97M-V": -0.89, "spread": "0.33 eV (38%)"}, "vibrations": "calculated", "desorption": {"log10_prefactor_per_second_at_250_C": 17.6, "log10_rate_constant_per_second": {"r²SCAN+rVV10": [8.8, 10.5, 11.6], "rev-vdW-DF2": [10.3, 11.7, 12.7], "optB88-vdW": [6.3, 8.5, 9.9], "HSE06-D3(BJ)": [7.9, 9.8, 11.0], "ωB97M-V": [8.4, 10.2, 11.4], "spread": [4.0, 3.2, 2.8]}}}, "fastest_reaction_by_r²SCAN+rVV10_at_250_C": {"equation": "O–H* + Ru(tmm)(CO)₃ → O–Ru(CO)₃(tmm·H)*", "doubts": ["Some of these results are doubtful; see the notes after them."], "sort": "addition of the face's O–H to its tmm ligand and its Ru", "lengths_at_its_top_Å": {"O–H, parting": 1.51, "H–C, forming": 1.3, "Ru–O, forming": 3.41}, "bader_charge_of_the_gas's_atoms_at_its_end_e": 0.73, "reaction_energy_eV": {"r²SCAN+rVV10": -1.23, "rev-vdW-DF2": -1.05, "optB88-vdW": -1.39, "HSE06-D3(BJ)": -1.19, "ωB97M-V": -1.33, "spread": "0.34 eV (28%)"}, "vibrations": "calculated", "log10_prefactor_per_second_at_250_C": 12.0, "notes_on_the_results": {"doubts": ["By r²SCAN+rVV10 at 250 °C its product mostly falls back, so its rate rests on the assumed further step, and would be higher if that is quicker.", "Its reaction energy is that of a lower form of the product, to which no way was calculated."]}}, "other_reactions": [{"equation": "Ru(tmm)(CO)₃ → Ru(tmm)(CO)₂* + CO", "doubts": ["Some of these results are doubtful; see the notes after them."], "r²SCAN+rVV10": {"reaction_energy_with_the_by_product_in_the_gas_eV": 0.93}, "notes_on_the_results": {"doubts": ["Its saddle is very loose, or another motion's."]}}]}}, "inhibitor_on_the_clean_surfaces": {"Ru(0001)": {"cell": "1.01 nm², 64 atoms before the gas, 3×3 k-points and 540 eV", "whole_molecule": {"held_by": "4 bonds between its C and the face's Ru", "shortest_distances_Å": {"its C to the face's Ru": 2.16}, "its_most_stretched_bond": "C–C, by 4%", "bader_charge_of_the_bound_molecule_e": -0.35, "binding_energy_eV": {"r²SCAN+rVV10": -2.93, "rev-vdW-DF2": -2.48, "optB88-vdW": -2.23, "spread": "0.70 eV (24%)"}, "vibrations": "calculated", "desorption": {"log10_prefactor_per_second_at_250_C": 18.4, "log10_rate_constant_per_second": {"r²SCAN+rVV10": [-16.4, -9.8, -5.2], "rev-vdW-DF2": [-11.1, -5.5, -1.6], "optB88-vdW": [-8.1, -3.0, 0.4], "spread": [8.3, 6.8, 5.6]}}}, "fastest_reaction_by_r²SCAN+rVV10_at_250_C": {"equation": "phenol → OPh* + H*, by O–H scission", "doubts": ["Some of these results are doubtful; see the notes after them."], "sort": "scission of its O–H bond", "lengths_at_its_top_Å": {"O–H, parting": 1.3}, "bader_charge_of_the_gas's_atoms_at_its_end_e": -1.01, "vibrations": "calculated", "log10_prefactor_per_second_at_250_C": 12.8, "notes_on_the_results": {"doubts": ["Its reaction energy is that of a lower form of the product, to which no way was calculated."]}}, "other_reactions": [{"equation": "phenol → C₆H₅O* + H*, by C–H scission"}]}, "SiO₂": {"whole_molecule": {"held_by": "1 hydrogen bond between its H and the face's O and 1 hydrogen bond between its O and the face's H", "shortest_distances_Å": {"its H to the face's O": 1.74, "its O to the face's H": 1.79}, "bader_charge_of_the_bound_molecule_e": 0.03, "binding_energy_eV": {"r²SCAN+rVV10": -1.14, "rev-vdW-DF2": -1.07, "optB88-vdW": -1.32, "HSE06-D3(BJ)": -1.23, "ωB97M-V": -1.16, "spread": "0.25 eV (22%)"}, "vibrations": "calculated", "desorption": {"log10_prefactor_per_second_at_250_C": 18.1, "log10_rate_constant_per_second": {"r²SCAN+rVV10": [5.8, 8.2, 9.8], "rev-vdW-DF2": [6.6, 8.8, 10.3], "optB88-vdW": [3.7, 6.5, 8.3], "HSE06-D3(BJ)": [4.7, 7.2, 9.0], "ωB97M-V": [5.5, 8.0, 9.6], "spread": [2.9, 2.3, 2.0]}}}, "fastest_reaction_by_r²SCAN+rVV10_at_250_C": {"equation": "OH* + phenol → OPh* + H₂O", "sort": "condensation of its O–H with the face's O–H group", "lengths_at_its_top_Å": {"O–H, parting": 1.28, "Si–O, parting": 1.74, "H–O, forming": 1.14, "Si–O, forming": 1.93}, "desorption_barrier_of_the_by_product_eV": {"r²SCAN+rVV10": 0.59, "rev-vdW-DF2": 0.53, "optB88-vdW": 0.58, "HSE06-D3(BJ)": 0.55, "ωB97M-V": 0.56, "spread": "0.06 eV (10%)"}, "vibrations": "calculated", "log10_prefactor_per_second_at_250_C": 13.2}, "other_reactions": [{"equation": "phenol → OPh* + H*, by O–H scission, opening one of the face's Si–O bonds", "notes_on_the_results": {"doubts": ["A path with a saddle 0.32 eV lower was passed over, for its poorer product or its other stages."]}}]}}, "inhibitor_layers": {"Ru(0001)": {"form": "a layer of C₆H₅O from phenol, held by C–Ru and O–Ru bonds (phenol → C₆H₅O* + ½ H₂)", "molecules_in_the_cell": 4, "molecules_per_nm2": 2.5, "height_Å": 2.6, "bonds_to_the_face": {"O–Ru": {"for_each_molecule": 1.0, "mean_Å": 2.12}, "C–Ru": {"for_each_molecule": 5.2, "mean_Å": 2.29}}, "share_of_the_face_hidden_from_above": 0.9, "widest_opening_from_above_Å": 1.5, "widest_opening_with_one_missing_Å": 4.9, "energy_of_adding_the_first_eV": {"r²SCAN+rVV10": -3.11, "rev-vdW-DF2": -2.7, "optB88-vdW": -2.52, "spread": "0.59 eV (19%)"}}, "SiO₂": {"form": "a layer of C₆H₅O from phenol, held by O–Si bonds, in place of some of the face's OH (phenol + OH* → C₆H₅O* + H₂O)", "molecules_in_the_cell": 6, "molecules_per_nm2": 4.1, "height_Å": 3.8, "bonds_to_the_face": {"O–Si": {"for_each_molecule": 1.0, "mean_Å": 1.62}}, "share_of_the_face_hidden_from_above": 0.88, "widest_opening_from_above_Å": 2.5, "widest_opening_with_one_missing_Å": 3.1, "energy_of_adding_the_first_eV": {"r²SCAN+rVV10": -0.29, "rev-vdW-DF2": -0.28, "optB88-vdW": -0.41, "HSE06-D3(BJ)": -0.39, "ωB97M-V": -0.36, "spread": "0.13 eV (45%)"}, "notes_on_the_results": {"doubts": ["By r²SCAN+rVV10 this form wouldn't be taken up in 100 s at 100 Pa and then stay for a second, between 100 and 300 °C, so the layer may not form."]}}}, "precursor_on_a_full_layer": {"Ru(0001)": {"cell": "1.57 nm², with 148 atoms in the slab and its layer, 2×2 k-points and a cutoff of 540 eV", "whole_molecule": {"held_by": "no bond or hydrogen bond, going by distances", "shortest_distances_Å": {"its H to an inhibitor's O": 2.3}, "height_of_its_Ru_above_the_undisturbed_layer's_highest_heavy_atom_Å": 3.8, "bader_charge_of_the_bound_molecule_e": -0.01, "binding_energy_eV": {"r²SCAN+rVV10": -0.63, "rev-vdW-DF2": -0.51, "optB88-vdW": -0.7, "spread": "0.19 eV (30%)"}, "vibrations": "estimated", "desorption": {"log10_prefactor_per_second_at_250_C": 17.6, "log10_rate_constant_per_second": {"r²SCAN+rVV10": [11.4, 12.6, "at once"], "rev-vdW-DF2": [12.8, "at once", "at once"], "optB88-vdW": [10.5, 11.9, 12.8], "spread": [2.3, null, null]}}}, "fastest_reaction_by_r²SCAN+rVV10_at_250_C": {"equation": "[C₆H₅O]* + Ru(tmm)(CO)₃ → [C₆H₅O]Ru(tmm)(CO)₂* + CO, where the inhibitor's group is in square brackets", "sort": "an attack at a lone pair of the inhibitor's O", "lengths_at_its_top_Å": {"Ru–C, parting": 2.94, "Ru–O, forming": 3.04}, "reaction_energy_with_the_by_product_in_the_gas_eV": {"r²SCAN+rVV10": 0.92, "rev-vdW-DF2": 1.05, "optB88-vdW": 0.81, "spread": "0.24 eV (26%)"}, "desorption_barrier_of_the_by_product_eV": {"r²SCAN+rVV10": 0.19, "rev-vdW-DF2": 0.17, "optB88-vdW": 0.23, "spread": "0.06 eV (32%)"}, "vibrations": "estimated", "log10_prefactor_per_second_at_250_C": 12.9}, "other_reactions": [{"equation": "Ru(tmm)(CO)₃ → C₇H₅O₃Ru* + H*, by C–H scission", "r²SCAN+rVV10": {"reaction_energy_eV": 0.9}}]}, "SiO₂": {"note": "These take the layer as given, though r²SCAN+rVV10 doesn't show it to stay at 150 or 250 or 350 °C.", "not_searched": ["The layer leaves no site for addition of the face's O–H to its tmm ligand and its Ru.", "The products of loss of its CO to the gas didn't keep their bonds as DFT relaxed them."], "whole_molecule": {"held_by": "no bond or hydrogen bond, going by distances", "shortest_distances_Å": {"its C to an inhibitor's H": 2.65}, "height_of_its_Ru_above_the_undisturbed_layer's_highest_heavy_atom_Å": 0.7, "bader_charge_of_the_bound_molecule_e": -0.01, "binding_energy_eV": {"r²SCAN+rVV10": -0.55, "rev-vdW-DF2": -0.44, "optB88-vdW": -0.73, "HSE06-D3(BJ)": -0.54, "ωB97M-V": -0.64, "spread": "0.29 eV (53%)"}, "vibrations": "estimated", "desorption": {"log10_rate_constant_per_second": {"r²SCAN+rVV10": [12.3, "at once", "at once"], "rev-vdW-DF2": ["at once", "at once", "at once"], "optB88-vdW": [10.2, 11.6, 12.5], "HSE06-D3(BJ)": [12.4, "at once", "at once"], "ωB97M-V": [11.2, 12.4, "at once"]}}}}}, "precursor_on_a_layer_with_one_molecule_missing": {"Ru(0001)": {"cell": "1.57 nm², with 136 atoms in the slab and its layer, 2×2 k-points and a cutoff of 540 eV", "not_searched": ["No further reaction was searched, since in the learned potential the precursor reacts freely with the face itself."], "whole_molecule": {"held_by": "bonding of its C to the face's Ru, bonding of its Ru to the face's Ru and bonding of its O to the face's Ru", "shortest_distances_Å": {"its C to the face's Ru": 1.95}, "height_of_its_Ru_above_the_undisturbed_layer's_highest_heavy_atom_Å": 0.1, "bader_charge_of_the_bound_molecule_e": -1.42, "binding_energy_eV": {"r²SCAN+rVV10": -4.0, "rev-vdW-DF2": -3.44, "optB88-vdW": -3.35, "spread": "0.65 eV (16%)"}, "vibrations": "estimated", "desorption": {"log10_prefactor_per_second_at_250_C": 20.0, "log10_rate_constant_per_second": {"r²SCAN+rVV10": [-27.3, -18.2, -12.1], "rev-vdW-DF2": [-20.6, -12.8, -7.6], "optB88-vdW": [-19.5, -12.0, -6.9], "spread": [7.8, 6.2, 5.2]}}}, "fastest_reaction_by_r²SCAN+rVV10_at_250_C": {"equation": "Ru(tmm)(CO)₃ → Ru(tmm)(CO)₂* + CO*", "doubts": ["Some of these results are doubtful; see the notes after them."], "sort": "scission of its Ru–CO bond", "lengths_at_its_top_Å": {"Ru–C, parting": 2.62}, "reaction_energy_eV": {"r²SCAN+rVV10": -3.79, "rev-vdW-DF2": -3.27, "optB88-vdW": -3.19, "spread": "0.60 eV (16%)"}, "vibrations": "estimated", "log10_prefactor_per_second_at_250_C": 12.8, "notes_on_the_results": {"doubts": ["By r²SCAN+rVV10 at 250 °C its product mostly falls back, so its rate rests on the assumed further step, and would be higher if that is quicker, as when its parts move apart on the metal or one of them desorbs."]}}}, "SiO₂": {"note": "These take the layer as given, though r²SCAN+rVV10 doesn't show it to stay at 150 or 250 or 350 °C.", "whole_molecule": {"held_by": "no bond or hydrogen bond, going by distances", "shortest_distances_Å": {"its O to an inhibitor's H": 2.57}, "height_of_its_Ru_above_the_undisturbed_layer's_highest_heavy_atom_Å": 0.6, "bader_charge_of_the_bound_molecule_e": 0.0, "binding_energy_eV": {"r²SCAN+rVV10": -0.63, "rev-vdW-DF2": -0.55, "optB88-vdW": -0.81, "HSE06-D3(BJ)": -0.67, "ωB97M-V": -0.72, "spread": "0.26 eV (41%)"}, "vibrations": "estimated", "desorption": {"log10_prefactor_per_second_at_250_C": 17.6, "log10_rate_constant_per_second": {"r²SCAN+rVV10": [11.4, 12.6, "at once"], "rev-vdW-DF2": [12.4, "at once", "at once"], "optB88-vdW": [9.3, 10.9, 11.9], "HSE06-D3(BJ)": [10.9, 12.2, 13.0], "ωB97M-V": [10.3, 11.7, 12.7], "spread": [3.1, null, null]}}}}}, "comparison": {"about": "These are calculated steps on ideal slabs, and no forecast of whether or where a film grows, even where the methods agree. A rule that we built on such steps called 22 of 50 published cases of selective deposition rightly (44%), where always saying “no selectivity” gets 25. What follows comes from the same states as the rates above. The precursor's uptake is how often an empty site gains it for at least a second. Where the bound molecule stays that long, every collision is assumed to count, less any that a calculated saddle before that state turns back. Otherwise it's the collisions times the chance of its likeliest reaction that leaves its central atom there. It has a range where a product can fall back or carry that atom off, or where the whole molecule, if it ignored its neighbours, would fill most sites but leaves within a second, as the further step that uses that state up takes a second or no time. Where r²SCAN+rVV10 has a by-product leave within that second, its calculated exit is the further step, and gives no range. By our own criterion the inhibitor stays where a lone molecule takes the layer's form within 100 s at 100 Pa, and then can't return to the gas within a second. A form that loses an H to a metal, or an acidic one to a bare metallic nitride's N or a metal's adsorbed O (whose hop to the metal is assumed), stays instead unless it's over 0.2 eV uphill in free energy, with that H adsorbed or gone as H₂ at 0.1 Pa, and always where we lack the H's energy. The layer is then taken to be complete, unless heat removes one of its molecules, or takes one over the top of a scission on a metal (other than a β hydrogen's), within a second, which may only thin it, and the precursor then has no rate. Nor has it where a form that wouldn't last crosses such a top, or loses one of two fragments other than H, sooner than it returns to the gas. Otherwise, where no form stays the surface is taken to be clean, though a few molecules may still break there, and where only another form does, whose layer wasn't calculated, the precursor has no rate. A layer is full by our own cut-off on what a further molecule gains, and a missing molecule's site is as it was before the inhibitor came. Further bonds, cross-links and reactions of a molecule's leftover ligands are left out, and only a few sorts of loss were searched. A form that has given off a by-product is assumed not to return, though on a hydroxylated oxide it might, by taking a neighbouring OH's proton.", "the_inhibitor's_fate": {"Ru(0001)": {"note": "These leave out its decomposition, which has no calculated rate.", "r²SCAN+rVV10": ["stays unless it decomposes", "stays unless it decomposes", "stays unless it decomposes"], "rev-vdW-DF2": ["stays unless it decomposes", "stays unless it decomposes", "stays unless it decomposes"], "optB88-vdW": ["stays unless it decomposes", "stays unless it decomposes", "stays unless it decomposes"]}, "SiO₂": {"note": "These leave out its decomposition, which has no calculated rate.", "r²SCAN+rVV10": ["reacts too slowly to stay", "reacts too slowly to stay", "reacts too slowly to stay"], "rev-vdW-DF2": ["reacts too slowly to stay", "reacts too slowly to stay", "reacts too slowly to stay"], "optB88-vdW": ["reacts too slowly to stay", "stays", "stays"], "HSE06-D3(BJ)": ["reacts too slowly to stay", "reacts too slowly to stay", "reacts too slowly to stay"], "ωB97M-V": ["reacts too slowly to stay", "reacts too slowly to stay", "reacts too slowly to stay"]}}, "log10_of_the_precursor's_uptake_on_Ru(0001)_over_that_on_SiO₂": {"without the inhibitor": {"r²SCAN+rVV10": [7.6, 8.0, "7.0 to 9.6"], "rev-vdW-DF2": [8.5, "7.9 to 9.6", "7.5 to 11.0"], "optB88-vdW": [4.5, "4.7 to 6.4", "4.8 to 8.3"], "spread": [4.0, 3.3, 2.7]}}, "at_250_C": {"the inhibitor": "By r²SCAN+rVV10, on Ru(0001) the inhibitor stays unless it decomposes, and on SiO₂ it reacts too slowly to stay. On Ru(0001) no rate is given for the layer's loss by heat or H₂. On SiO₂ the inhibitor would react in about 10^3.1 s, so a longer dose or a slightly lower barrier would leave some of it. By optB88-vdW, on SiO₂ it stays. The film's own surface is like Ru(0001), so in this model further doses of the inhibitor would fare on the film as they do there.", "without the inhibitor": "By r²SCAN+rVV10, on Ru(0001) the precursor binds by 4.2 eV and stays, and is assumed to be taken up at every collision, which is an upper limit, as any barrier on its way in is left out. On Ru(0001) its bound state already has a bond far longer than in the gas, and so is partly reacted. On SiO₂ the precursor is taken up by reacting (O–H* + Ru(tmm)(CO)₃ → O–Ru(CO)₃(tmm·H)*), at about 10^-4 s⁻¹. Its calculated uptake is at least tenfold faster on Ru(0001) by all 3 methods."}}}